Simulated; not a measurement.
{"formula": "Pd7Pt5", "space_group": "Cm", "property": "Bader charges", "method": {"name": "r²SCAN, with Bader's analysis of the density", "program": "our DFT code", "known_error": "In our tests on over 100 crystals, our DFT code's and VASP's mean charges of an element differed by 0.01 e in the median, and by about 0.3 e at most, in perchlorates, where our DFT code's match a calculation with all the electrons."}, "notes": ["Sites are numbered by element in the order of the structure's list, and are given only where an element's atoms differ by 0.05 e or more.", "A Bader charge is not an oxidation state: in a salt it's usually smaller, and in an alloy it also counts how the atoms share the space.", "Our own script averages the atoms' charges, and gives any maximum of the density on a bond between two like atoms of a non-metal or metalloid to those atoms.", "Electrons between the atoms, as in an electride, count as an atom's unless the density has a maximum there.", "The values leave out spin–orbit coupling."], "caution": "The crystal's structure or ground state is in some doubt; see the notes after the results.", "structure": {"cell": {"a": 11.791, "b": 3.915, "c": 8.766, "beta": 116.65}, "sites": [["Pd", "2a", 0, 0, 0], ["Pd", "2a", 0.0828, 0, 0.7505], ["Pd", "2a", 0.1663, 0, 0.5013], ["Pd", "2a", 0.2498, 0, 0.2514], ["Pd", "2a", 0.4166, 0, 0.75], ["Pd", "2a", 0.5, 0, 0.5003], ["Pd", "2a", 0.8321, 0, 0.5006], ["Pt", "2a", 0.3332, 0, 0.0002], ["Pt", "2a", 0.5829, 0, 0.2501], ["Pt", "2a", 0.6665, 0, 0.0011], ["Pt", "2a", 0.7495, 0, 0.7513], ["Pt", "2a", 0.9162, 0, 0.2502]], "relaxed_in": "r²SCAN", "starting_structure": "a calculated one from the Alexandria database"}, "values": {"mean_charges_e": {"Pd": 0.08, "Pt": -0.11}, "charges_of_unlike_sites_e": {"Pd1": 0.13, "Pd2": 0.08, "Pd3": 0.08, "Pd4": 0.11, "Pd5": 0.06, "Pd6": 0.06, "Pd7": 0.05, "Pt1": -0.07, "Pt2": -0.13, "Pt3": -0.1, "Pt4": -0.16, "Pt5": -0.12}, "mean_basin_volumes_Å3": {"Pd": 14.3, "Pt": 16.1}}, "ground_state": {"method": "r²SCAN", "program": "our DFT code", "energy_above_hull_meV_per_atom": 15, "magnetic_order": "ferromagnetic"}, "notes_on_the_results": {"notes": ["The remaining notes are on the crystal's structure and ground state.", "DFT often gives a metal weak moments that the real one lacks, so this one's may not be real.", "The moments vanish in a run with spin–orbit coupling, so the magnetic order that is given may exist only without it."]}, "run_times": {"this_property": ["Our DFT code, r²SCAN single point with Bader charges (12 atoms, 525 k-points, spin-polarised): 72 s on 16 vCPUs (AMD EPYC)."]}}